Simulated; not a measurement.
{"formula": "Ca2AlOsO6", "space_group": "P2_1/c", "property": "relaxed structure and formation energy", "method": {"name": "r²SCAN", "program": "dft", "known_error": "On oxides and halides in our tests, it missed measured formation enthalpies by 0.07 eV per atom and volumes by 1% on average. Its competing phases and elements may have used any of our builds. Put on one zero, their energies agreed within 0.13 meV per atom in nine of ten, but about one magnetic run in fifty ended in another state."}, "notes": ["A learned potential took the relaxation's first steps, and DFT finished it. No distortion of lower symmetry was looked for, except any that an order of spins or orbitals brings, so the crystal may be unstable against one.", "The values with spin–orbit coupling rest on a further run, with no atom moved and the spins started along c. All the others leave it out.", "The hull is built from a list of measured and predicted phases of these elements, in the same method. Most of those were relaxed by a learned potential and then loosely by DFT, which in a few left the potential's cell as it was.", "In our tests the cohesive energies of 22 transition metals missed by 0.4 eV per atom on average, and a compound carries its elements' errors in proportion.", "A label such as O1 counts that element's sites, in the structure's order.", "The formation energy is relative to fcc Ca, fcc Al, hcp Os and O₂ molecules.", "Our list of phases has no other structure of this formula, so none was compared.", "The magnetic orders were compared without spin–orbit coupling, which is strong on Os, and can change which is lowest.", "r²SCAN can choose the wrong magnetic order, or give one to a crystal that really has none."], "caution": "Some of these results are doubtful; see the notes after them.", "values": {"formation_energy_eV_per_atom": -2.631, "energy_above_hull_meV_per_atom": 0, "cohesive_energy_eV_per_atom": 5.92, "band_gap_eV": 0.89, "gap_is_direct": false, "least_direct_gap_eV": 1.18, "density_g_per_cm3": 6.05, "volume_Å3_per_atom": 10.79, "magnetic_order": "antiferromagnetic", "kind_of_order_is_decided_in_this_method": true, "net_moment_μB_per_formula_unit": 0.0, "formation_energy_with_spin_orbit_eV_per_atom": -2.633, "band_gap_with_spin_orbit_eV": 0.87, "dimensions_of_bonding": 3, "is_polar": false, "nearest_neighbours_Å": {"Al–O": 1.9, "Os–O": 1.96, "Ca–O": 2.34}, "neighbours": {"Ca": "10 O (8 at 2.34 to 2.63 and 2 at 3.02 Å) [2 more O at 3.22 to 3.23 Å]", "Al": "6 O (2 at 1.90 and 4 at 1.91 Å) [AlO₆ octahedron]", "Os": "6 O at 1.96 Å [OsO₆ octahedron]", "O1": "1 Al at 1.91 Å, 1 Os at 1.96 Å (Al–O–Os 155°) and 3 Ca (1 at 2.35, 1 at 2.58 and 1 at 2.61 Å)", "O2": "1 Al at 1.91 Å, 1 Os at 1.96 Å (Al–O–Os 155°) and 3 Ca (1 at 2.35, 1 at 2.57 and 1 at 2.63 Å)", "O3": "1 Al at 1.90 Å, 1 Os at 1.96 Å (Al–O–Os 156°) and 4 Ca (1 at 2.34, 1 at 2.43 and 2 at 3.02 Å)"}, "shortest_distances_of_other_pairs_Å": {"Ca–Al": 3.11, "Ca–Os": 3.11, "Ca–Ca": 3.72, "Al–Os": 3.77}, "lowest_mixture_of_other_formulas": [{"formula": "Ca4Os2O9", "space_group": "P2_1/c", "share_of_atoms": 0.375, "formation_energy_eV_per_atom": -2.38, "structure_is_by_analogy": true}, {"formula": "CaAl2O4", "space_group": "P2_1/m", "share_of_atoms": 0.35, "formation_energy_eV_per_atom": -3.327, "structure_is_from": "the Materials Project"}, {"formula": "Ca2Os2O7", "space_group": "Ima2", "share_of_atoms": 0.275, "formation_energy_eV_per_atom": -2.02, "structure_is_from": "the Materials Project"}], "energy_above_that_mixture_meV_per_atom": -19}, "structure": {"cell": {"a": 5.316, "b": 5.381, "c": 9.225, "beta": 125.13}, "sites": [["Ca", "4e", 0.2414, 0.0407, 0.7494], ["Al", "2a", 0, 0, 0], ["Os", "2d", 0.5, 0, 0.5], ["O", "4e", 0.1675, 0.2137, 0.4623], ["O", "4e", 0.2493, 0.7067, 0.4621], ["O", "4e", 0.3183, 0.0156, 0.2457]], "relaxed_in": "r²SCAN", "before_relaxation": {"source": "a guess, made by putting other elements into another crystal's structure, and relaxing or resizing it with learned potentials", "space_group": "P2_1/c", "cell": {"a": 5.316, "b": 5.362, "c": 9.22, "beta": 125.15}, "sites": [["Ca", "4e", 0.2428, 0.0334, 0.7494], ["Al", "2a", 0, 0, 0], ["Os", "2d", 0.5, 0, 0.5], ["O", "4e", 0.1748, 0.2189, 0.4651], ["O", "4e", 0.2475, 0.7117, 0.4652], ["O", "4e", 0.3127, 0.0129, 0.2456]]}}, "notes_on_the_results": {"notes": ["Through its 10 O, Ca shares faces with 2 Ca, 2 Al and 2 Os, edges with 4 Ca, 2 Al and 2 Os, and corners with 8 Ca. Through its 6 O, Al shares faces with 4 Ca, edges with 4 Ca, and corners with 6 Os. Through its 6 O, Os shares faces with 4 Ca, edges with 4 Ca, and corners with 6 Al.", "The relaxed crystal is itself among the listed phases, one built by analogy with a form of Ca₂FeOsO₆.", "The band gap is indirect, from the zone-boundary point k = (0.5, 0.5, 0) to the zone-boundary point k = (0, 0, 0.5). The least direct gap lies at the zone-boundary point k = (0, 0, 0.5). Here k is in the reciprocal axes of the conventional cell.", "Without a U, the gap in r²SCAN of a compound with moments on an open d shell can be several times too narrow."]}, "run_times": {"relaxation_and_ground_state": ["The learned potential PET-MAD, first guess at the structure, which DFT may not use (20 atoms): 10 s on 4 vCPUs (AMD EPYC).", "r²SCAN single point, 4 runs (20 atoms): from 11 s (60 k-points, light settings) to 20 s (48 k-points, spin-polarised) on 4 vCPUs, summing to 65 s.", "r²SCAN single point, 12 runs (spin-polarised): from 6 s (40 atoms, 32 k-points, light settings) to 19 s (20 atoms, 200 k-points) on 16 vCPUs (AMD EPYC), summing to 2.4 min.", "r²SCAN relaxation, 2 runs (20 atoms, 96 k-points, spin-polarised): 17 s (4 steps) and 20 s (7 steps) on 16 vCPUs.", "r²SCAN single point with band energies, 4 runs (20 atoms, spin-polarised): from 13 s (60 k-points, bands at 16 k-points) to 35 s (200 k-points, bands at 295 k-points) on 16 vCPUs (AMD EPYC), summing to 97 s.", "r²SCAN+SOC single point with band energies (20 atoms, 60 k-points, bands at 16 k-points): 16 s on 16 vCPUs (AMD EPYC).", "Together these used 83 vCPU-minutes."]}}